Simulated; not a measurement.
{"formula": "SrYbF5", "space_group": "C2/c", "property": "band gap", "method": {"name": "HSE06, without phonons or spin–orbit coupling", "program": "dft", "known_error": "We have no test on such magnets, and in our tests on 44 magnetic insulators of 3d metals HSE06 missed the measured gap by 0.7 eV on average."}, "notes": ["Spin–orbit coupling, which is left out, splits a partly filled f shell, and may change this gap markedly.", "Coordinates of k are in the reciprocal axes of the conventional cell.", "The remaining notes are on the crystal's structure and ground state.", "r²SCAN binds trivalent Yb too weakly, by about 0.6 eV for each Yb atom beyond its usual error, and divalent YbCl₂ by 0.4, in our tests against measurement. It also puts Yb's filled 4f levels too high, which narrows the gap of a compound of divalent Yb or closes it.", "r²SCAN can choose the wrong magnetic order, or give one to a crystal that really has none."], "caution": "The crystal's structure or ground state is in some doubt; see the notes after the results.", "structure": {"cell": {"a": 4.265, "b": 15.532, "c": 5.627, "beta": 93.24}, "sites": [["Sr", "4e", 0, 0.1756, 0.25], ["Yb", "4e", 0, 0.4245, 0.25], ["F", "4e", 0, 0.8784, 0.25], ["F", "8f", 0.01, 0.3116, 0.0032], ["F", "8f", 0.2327, 0.4623, 0.6015]], "relaxed_in": "r²SCAN", "starting_structure": "a guess, made by putting other elements into another crystal's structure, and relaxing or resizing it with learned potentials"}, "values": {"band_gap_eV": 6.58, "gap_type": "direct", "valence_top_at": "Γ", "conduction_bottom_at": "Γ", "least_direct_gap_eV": 6.58, "band_gap_with_spin_orbit_eV": null}, "ground_state": {"method": "r²SCAN", "program": "dft", "energy_above_hull_meV_per_atom": 0, "band_gap_eV": 1.21, "band_gap_with_spin_orbit_eV": 0.88, "magnetic_order": "ferromagnetic", "kind_of_order_is_decided_in_this_method": false}, "notes_on_the_results": {"notes": ["Both edges belong to the minority spin.", "The conduction bands are as low at the zone-boundary point k = (0, 1, 0.5), to within 0.01 eV.", "HSE06 with spin–orbit coupling isn't set up here for magnets. The change that the coupling makes in r²SCAN would leave a gap of 6.25 eV, but what it does to this partly filled shell there needn't hold in HSE06.", "The remaining notes are on the crystal's structure and ground state.", "The magnetic order is undecided, since the lowest states are too close to rank with confidence."]}, "run_times": {"this_property": ["HSE06 single point with band energies (14 atoms, 36 k-points, bands at 6 k-points, spin-polarised): 2.6 min on 16 vCPUs (AMD EPYC)."]}}